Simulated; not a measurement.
{"film": "amorphous In–Ga–Zn oxide (In:Ga:Zn = 2:1:2)", "defect": "none", "method": "Plane-wave PAW DFT in VASP 6.6.1, with the potentials In_d, Ga_d_GW, Zn, O and H, at 450 eV, in a periodic amorphous cell of about 72 metal atoms, made self-consistent at the one k-point (¼, ¼, ¼). Each run begins with a rough one in PBEsol, which in a charged cell gives a BRMIX warning, as it starts from neutral atoms. Every run is a single point at a structure that r²SCAN relaxed in our DFT code, in a cell that a learned potential had quenched. r²SCAN and LAK are meta-GGAs, and HSE06 is a screened hybrid. A shift is a core electron's binding energy, as XPS sees it, less its element's mean in the perfect cell. An initial-state shift has no hole, and is that of the depth of r²SCAN's 1s level, for the metals too. A shift with the hole comes from the cost in total energy of taking an electron from one atom's O 1s, In 3d, Ga 2p or Zn 2p shell and out of the cell, while the valence electrons relax, without spin, and the atoms and the other core electrons are held. That cost less the 1s level's depth is set against its mean over eight O, or two atoms of that metal, drawn at random from the perfect cell, and the difference is added to the initial-state shift. So a cell's drawn atoms of one element have the same mean shift in every method, and the methods' agreement on the metals is partly by construction. The crystals were relaxed in r²SCAN in VASP, and then run likewise. In, Ga and Zn count as bonded to O within 2.65, 2.35 and 2.5 Å, and to H within 2.45, 2.2 and 2.25, and H to O within 1.3.", "film's_making": "The film is modelled by 7 cubic, periodic and stoichiometric cells of 161 atoms, with no surface and no hydrogen of their own. A learned potential cooled each from a melt, at 10 K/ps from 1,900 to 700 K, at no pressure. 1 more of this film's cells was dropped for beginning to crystallise. r²SCAN relaxed the cells to zero pressure, though a cube keeps a shear stress of about 1 GPa, and aged them: it put a vacancy (neutral, and +2) or a proton at each O, or a hydride beside each metal atom, relaxed, undid that and relaxed again, and kept any form that was over 0.04 eV lower with no O–O or metal–metal bond. A wider search can still find lower ones. A sputtered or ALD film isn't made so, and its structure may differ.", "known_errors": "An initial-state shift can have the wrong sign beside a defect: in our first 450 or so defects, r²SCAN's hole added 0.4 to 1.0 eV at a hydroxyl, and took 0.3 to 1.0 eV from a metal with trapped electrons, 0.2 ± 0.1 from a hydride's metal and 0.1 ± 0.2 from an O beside a vacancy. Beside a charged defect that was alone, with no free carriers, the shifts would be roughly 0.2 eV higher for each positive charge and lower for each negative one, which can be 100% of them, and that isn't added. The few drawn atoms leave the zero of the shifts with a hole unsure by about 0.04 eV, or 8% of a shift of 0.5 eV. In five defects' cells, a cutoff of 600 eV or four k-points moved r²SCAN's shifts by at most 0.01 eV, or 2% of their mean size. Between gases, such shifts were within about 5% of those of PySCF with all electrons, though each metal had only two or three gases. No larger cell was tried, and no second code has repeated a film.", "lab_check": "Against hydroxyls' measured O 1s shifts in eight crystalline hydroxides and oxyhydroxides, r²SCAN's were 14% (0.16 eV) off on average, mostly too small, which passes our bar of 25%. LAK's and HSE06's were 12% off. In amorphous InGaZnO₄, ZnGa₂O₄ and ZnAl₂O₄, seven separations of O 1s from a metal's line, less the same in that metal's own oxide, were 92% (0.23 eV) off in r²SCAN, which misses that bar, though the sources themselves scatter by 0.1 to 0.3 eV. The shifts of metal–metal bonds in GaSe and InSe had the right sign and were 33% too small, but are too few for a test. No shift at a vacancy or a hydride was checked.", "series": "XPS shifts: perfect cells of amorphous In–Ga–Zn oxide (In:Ga:Zn = 2:1:2)", "cell": {"name": "cell 3", "atoms": "In28 Ga14 Zn28 O91", "side_Å": 12.62, "film's_density_g/cm³": 6.03}, "atoms": [{"line": "In 3d of atom 10", "neighbours": "O at 2.09, 2.11, 2.15, 2.17 and 2.18 Å; nearest metal Zn at 2.99 Å", "initial-state_shift_in_r²SCAN_eV": 0.07, "shift_with_the_hole_eV": {"r²SCAN": 0.05, "LAK": 0.06, "HSE06": 0.06}}, {"line": "In 3d of atom 24", "neighbours": "O at 2.10, 2.13, 2.13, 2.14 and 2.15 Å; nearest metal Zn at 2.97 Å", "initial-state_shift_in_r²SCAN_eV": -0.26, "shift_with_the_hole_eV": {"r²SCAN": -0.24, "LAK": -0.25, "HSE06": -0.25}}, {"line": "Ga 2p of atom 31", "neighbours": "O at 1.83, 1.84, 1.85 and 1.87 Å; nearest metal Zn at 3.07 Å", "initial-state_shift_in_r²SCAN_eV": -0.02, "shift_with_the_hole_eV": {"r²SCAN": 0.02, "LAK": 0.01, "HSE06": 0.03}}, {"line": "Ga 2p of atom 36", "neighbours": "O at 1.83, 1.84, 1.85 and 1.97 Å; nearest metal In at 2.90 Å", "initial-state_shift_in_r²SCAN_eV": -0.14, "shift_with_the_hole_eV": {"r²SCAN": -0.18, "LAK": -0.18, "HSE06": -0.19}}, {"line": "Zn 2p of atom 57", "neighbours": "O at 1.95, 2.00, 2.00 and 2.02 Å; nearest metal In at 3.08 Å", "initial-state_shift_in_r²SCAN_eV": 0.25, "shift_with_the_hole_eV": {"r²SCAN": 0.2, "LAK": 0.2, "HSE06": 0.21}}, {"line": "Zn 2p of atom 62", "neighbours": "O at 1.94, 2.04, 2.07, 2.11 and 2.24 Å; nearest metal Zn at 2.78 Å", "initial-state_shift_in_r²SCAN_eV": -0.14, "shift_with_the_hole_eV": {"r²SCAN": -0.09, "LAK": -0.09, "HSE06": -0.1}}, {"line": "O 1s of atom 73", "neighbours_(and_how_many_O_each_metal_has)": "Ga at 1.85 Å (4 O), Zn at 1.99 Å (5 O), In at 2.19 Å (6 O)", "initial-state_shift_in_r²SCAN_eV": -0.52, "shift_with_the_hole_eV": {"r²SCAN": -0.55, "LAK": -0.55, "HSE06": -0.58}}, {"line": "O 1s of atom 90", "neighbours_(and_how_many_O_each_metal_has)": "Ga at 1.84 Å (4 O), Ga at 1.90 Å (5 O), Zn at 1.96 Å (5 O)", "initial-state_shift_in_r²SCAN_eV": -0.35, "shift_with_the_hole_eV": {"r²SCAN": -0.16, "LAK": -0.14, "HSE06": -0.17}}, {"line": "O 1s of atom 100", "neighbours_(and_how_many_O_each_metal_has)": "Ga at 1.90 Å (4 O), Zn at 1.97 Å (4 O), Zn at 2.00 Å (4 O), Zn at 2.13 Å (5 O)", "initial-state_shift_in_r²SCAN_eV": 0.52, "shift_with_the_hole_eV": {"r²SCAN": 0.52, "LAK": 0.51, "HSE06": 0.53}}, {"line": "O 1s of atom 101", "neighbours_(and_how_many_O_each_metal_has)": "In at 2.05 Å (5 O), In at 2.08 Å (5 O), In at 2.15 Å (6 O)", "initial-state_shift_in_r²SCAN_eV": -0.15, "shift_with_the_hole_eV": {"r²SCAN": -0.33, "LAK": -0.31, "HSE06": -0.3}}, {"line": "O 1s of atom 106", "neighbours_(and_how_many_O_each_metal_has)": "Ga at 1.85 Å (4 O), Ga at 1.92 Å (5 O), Zn at 1.99 Å (4 O)", "initial-state_shift_in_r²SCAN_eV": -0.09, "shift_with_the_hole_eV": {"r²SCAN": 0.01, "LAK": 0.0, "HSE06": 0.02}}, {"line": "O 1s of atom 122", "neighbours_(and_how_many_O_each_metal_has)": "Zn at 1.94 Å (4 O), Ga at 1.96 Å (5 O), Zn at 2.03 Å (6 O), Zn at 2.07 Å (5 O)", "initial-state_shift_in_r²SCAN_eV": -0.15, "shift_with_the_hole_eV": {"r²SCAN": -0.17, "LAK": -0.2, "HSE06": -0.19}}, {"line": "O 1s of atom 142", "neighbours_(and_how_many_O_each_metal_has)": "Ga at 1.85 Å (4 O), Zn at 1.91 Å (4 O), Zn at 2.05 Å (5 O), Zn at 2.08 Å (5 O)", "initial-state_shift_in_r²SCAN_eV": 0.17, "shift_with_the_hole_eV": {"r²SCAN": 0.26, "LAK": 0.25, "HSE06": 0.25}}, {"line": "O 1s of atom 150", "neighbours_(and_how_many_O_each_metal_has)": "In at 2.08 Å (5 O), Ga at 2.11 Å (5 O), In at 2.18 Å (5 O), In at 2.25 Å (6 O)", "initial-state_shift_in_r²SCAN_eV": -0.01, "shift_with_the_hole_eV": {"r²SCAN": -0.17, "LAK": -0.15, "HSE06": -0.14}}], "initial-state_shifts_of_all_its_atoms_in_r²SCAN_eV": {"In": {"atoms": 28, "standard_deviation": 0.25, "least": -0.55, "most": 0.42, "mean_by_neighbours,_where_three_or_more_have_them": {"the 13 with 5 O": 0.08, "the 15 with 6 O": -0.07}}, "Ga": {"atoms": 14, "standard_deviation": 0.18, "least": -0.33, "most": 0.34, "mean_by_neighbours,_where_three_or_more_have_them": {"the 10 with 4 O": 0.02, "the 4 with 5 O": -0.06}}, "Zn": {"atoms": 28, "standard_deviation": 0.24, "least": -0.46, "most": 0.58, "mean_by_neighbours,_where_three_or_more_have_them": {"the 19 with 4 O": 0.08, "the 8 with 5 O": -0.16}}, "O": {"atoms": 91, "standard_deviation": 0.32, "least": -0.75, "most": 0.59, "mean_by_neighbours,_where_three_or_more_have_them": {"the 4 with Ga2Zn": -0.21, "the 3 with Ga2Zn2": 0.13, "the 5 with GaZn3": 0.27, "the 4 with In2Ga": -0.18, "the 11 with In2GaZn": 0.24, "the 5 with In2Zn": -0.47, "the 12 with In2Zn2": 0.05, "the 4 with In3": -0.36, "the 6 with In3Ga": 0.19, "the 6 with In3Zn": 0.15, "the 5 with In4": 0.14, "the 4 with InGa2": 0.12, "the 4 with InGaZn": -0.3, "the 6 with InGaZn2": 0.06, "the 8 with InZn3": -0.03}}}, "mean_binding_energy_of_O_1s_less_a_metal_line's,_less_the_same_in_its_crystalline_oxide_eV": {"In 3d, against In₂O₃": {"r²SCAN": 0.08, "LAK": 0.05, "HSE06": 0.04}, "Ga 2p, against β-Ga₂O₃": {"r²SCAN": -0.27, "LAK": -0.26, "HSE06": -0.27}, "Zn 2p, against ZnO": {"r²SCAN": -0.33, "LAK": -0.33, "HSE06": -0.31}}, "mean_seconds_for_one_hole_on_16_vCPUs,_with_the_last_two_starting_from_r²SCAN's_orbitals": {"the start in PBEsol": 227, "r²SCAN": 395, "LAK": 495, "HSE06": 2658}, "run_times": ["r²SCAN ground state, with core levels and field gradients, in VASP (161 atoms): 564 s on 16 vCPUs (AMD EPYC).", "single points with a core hole in r²SCAN, then LAK, then HSE06, in VASP, 14 runs (161 atoms): 2,448 to 5,116 s each on 16 vCPUs (AMD EPYC, Intel Xeon).", "LAK ground state, with core levels and field gradients, in VASP (161 atoms): 985 s on 16 vCPUs (AMD EPYC).", "HSE06 ground state, with core levels and field gradients, in VASP (161 atoms): 2,397 s on 16 vCPUs (AMD EPYC)."]}